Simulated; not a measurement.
{"formula": "RbMnSnBr5", "space_group": "C2/c", "property": "relaxed structure and formation energy", "method": {"name": "r²SCAN+U+rVV10 (U = 1.7 eV on Mn)", "program": "dft", "known_error": "On oxides and halides with a U in our tests, it missed measured formation enthalpies by 0.03 eV per atom and volumes by 2% on average. Its competing phases and elements may have used any of our builds. Put on one zero, their energies agreed within 0.13 meV per atom in nine of ten, but about one magnetic run in fifty ended in another state."}, "notes": ["A learned potential took the relaxation's first steps, and DFT finished it. No distortion of lower symmetry was looked for, except any that an order of spins or orbitals brings, so the crystal may be unstable against one.", "The values with spin–orbit coupling rest on a further run, with no atom moved and the spins started along c. All the others leave it out.", "The hull is built from a list of measured and predicted phases of these elements, in the same method. Most of those were relaxed by a learned potential and then loosely by DFT, which in a few left the potential's cell as it was.", "The energies of the metals with a U, and of O₂, F₂ and Cl₂, each have a shift that is fitted to measured formation enthalpies.", "A label such as Br1 counts that element's sites, in the structure's order.", "The formation energy is relative to bcc Rb, Mn's fitted energy, grey Sn and solid Br₂.", "Our list of phases has no other structure of this formula, so none was compared.", "In our tests on five chlorides and bromides, the gap in r²SCAN with a U was up to 1.5 eV too narrow.", "r²SCAN+U+rVV10 can choose the wrong magnetic order, or give one to a crystal that really has none."], "values": {"formation_energy_eV_per_atom": -1.235, "energy_above_hull_meV_per_atom": 77, "band_gap_eV": 2.74, "gap_is_direct": false, "least_direct_gap_eV": 2.92, "density_g_per_cm3": 3.8, "volume_Å3_per_atom": 36.02, "magnetic_order": "antiferromagnetic", "kind_of_order_is_decided_in_this_method": true, "net_moment_μB_per_formula_unit": 0.0, "formation_energy_with_spin_orbit_eV_per_atom": -1.228, "band_gap_with_spin_orbit_eV": 2.68, "dimensions_of_bonding": 3, "is_polar": false, "nearest_neighbours_Å": {"Mn–Br": 2.51, "Sn–Br": 2.85, "Rb–Br": 3.34}, "neighbours": {"Rb": "9 Br (5 at 3.34 to 3.47 and 4 at 3.99 to 4.16 Å)", "Mn": "4 Br (2 at 2.51 and 2 at 2.54 Å) [MnBr₄ tetrahedron, angles 101 to 116°]", "Sn": "6 Br (2 at 2.85, 2 at 3.01 and 2 at 3.03 Å) [SnBr₆ octahedron, angles 81 to 99°]", "Br1": "2 Sn at 2.85 Å (128° apart) and 1 Rb at 3.34 Å", "Br2": "1 Mn at 2.51 Å, 1 Sn at 3.01 Å and 2 Rb at 3.37 and 3.99 Å", "Br3": "1 Mn at 2.54 Å, 1 Sn at 3.03 Å (Mn–Br–Sn 128°) and 2 Rb at 3.47 and 4.16 Å"}, "lowest_mixture_of_other_formulas": [{"formula": "RbSn2Br5", "space_group": "I4/mcm", "share_of_atoms": 0.5, "formation_energy_eV_per_atom": -1.161, "structure_is_from": "the Materials Project"}, {"formula": "RbMnBr3", "space_group": "Pnma", "share_of_atoms": 0.312, "formation_energy_eV_per_atom": -1.585, "structure_is_by_analogy": true}, {"formula": "MnBr2", "space_group": "P-3m1", "share_of_atoms": 0.188, "formation_energy_eV_per_atom": -1.26}], "energy_above_that_mixture_meV_per_atom": 77}, "structure": {"cell": {"a": 9.472, "b": 12.869, "c": 10.282, "beta": 113.13}, "sites": [["Rb", "4e", 0, 0.3557, 0.25], ["Mn", "4e", 0, 0.6845, 0.25], ["Sn", "4a", 0, 0, 0], ["Br", "4e", 0, 0.0964, 0.25], ["Br", "8f", 0.1257, 0.2099, 0.6204], ["Br", "8f", 0.1773, 0.4286, 0.9494]], "relaxed_in": "r²SCAN+U+rVV10 (U = 1.7 eV on Mn)", "before_relaxation": {"source": "a calculated one from the Alexandria database", "space_group": "C2/c", "cell": {"a": 9.815, "b": 13.021, "c": 10.739, "beta": 114.09}, "sites": [["Rb", "4e", 0, 0.3467, 0.25], ["Mn", "4e", 0, 0.6854, 0.25], ["Sn", "4a", 0, 0, 0], ["Br", "4e", 0, 0.0854, 0.25], ["Br", "8f", 0.1165, 0.2107, 0.6223], ["Br", "8f", 0.1789, 0.4307, 0.9305]]}}, "notes_on_the_results": {"notes": ["Through its 4 Br, Mn shares corners with 4 Sn. Through its 6 Br, Sn shares corners with 4 Mn and 2 Sn (Sn–Br–Sn 128°). That count leaves out Rb.", "Occupations of the d shells' natural orbitals, out of 1 for each spin, with U = 1.7 eV on Mn: Mn, majority 1.00 × 3, 0.99 × 2 and minority 0.08, 0.07, 0.06, 0.04, 0.03.", "The band gap is indirect, from the zone-boundary point k = (0, 1, 0) to Γ. The least direct gap lies at Γ. Here k is in the reciprocal axes of the conventional cell."]}, "run_times": {"relaxation_and_ground_state": ["The learned potential PET-OMat, first guess at the structure, which DFT may not use (16 atoms): 10 s on 4 vCPUs (Intel Xeon).", "r²SCAN+U+rVV10 single point, 13 runs (spin-polarised): from 5 s (16 atoms, 24 k-points, light settings) to 31 s (32 atoms, 12 k-points, light settings) on 16 vCPUs, summing to 3.4 min.", "r²SCAN+U+rVV10 relaxation, 3 runs (16 atoms, spin-polarised): from 31 s (18 k-points, 7 steps) to 43 s (84 k-points, 2 steps) on 16 vCPUs (Intel Xeon), summing to 1.8 min.", "r²SCAN+U+rVV10 single point with band energies, 4 runs (16 atoms, spin-polarised): from 11 s (16 k-points, bands at 12 k-points) to 72 s (84 k-points, bands at 55 k-points) on 16 vCPUs, summing to 3.1 min.", "r²SCAN+U+rVV10+SOC single point with band energies (16 atoms, 16 k-points, bands at 12 k-points): 47 s on 16 vCPUs (Intel Xeon).", "Together these used 2.4 vCPU-hours."]}}